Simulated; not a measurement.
{"formula": "Cs2Sc2PaTe6", "space_group": "C2/m", "property": "electric field gradients and quadrupole couplings", "method": {"name": "r²SCAN+rVV10", "program": "dft", "known_error": "In our tests on 74 crystals, none a known magnet or with a U, 83 quadrupole couplings lay typically 10% from the measured ones, but small ones can be far off, and in four salts with nearly degenerate d orbitals Fe's Mössbauer splittings were mostly 1.6 to 3 times too large."}, "notes": ["The gradients are for atoms at rest. Vzz is the tensor's principal value of largest size. A coupling is the size of eQVzz/h, for the isotope's tabulated quadrupole moment Q (Stone, IAEA, INDC(NDS)-0833, 2021). A site's number counts its element's sites in the structure's order.", "Spin–orbit coupling is left out, which can move the gradients at and beside Pa and Te. In our tests it moved some heavy elements' by next to nothing, and Bi's in Bi₂Se₃ by over half.", "The gradients are those of the magnetic state, whose order, uneven filling of the orbitals or slight distortion can give a site a gradient or an asymmetry that the structure's symmetry forbids. Where it makes a site's atoms differ, the largest is given. An NQR line leaves out the hyperfine field of that order, which would split it.", "The remaining notes are on the crystal's structure and ground state.", "Few compounds of Pa have been made, so a missing competing phase is likelier than usual.", "A partly filled 5f shell has several states in r²SCAN, and a calculation can end in one that is up to 0.1 eV per atom above the lowest, with another gap and another ranking of the magnetic orders.", "With moments on an open 5f shell, the gap in r²SCAN+rVV10 was typically one to two thirds of HSE06's in our tests, both without spin–orbit coupling, which may narrow them.", "With spin–orbit coupling a gap in r²SCAN+rVV10 is usually too narrow, so it needn't be nearer the real one than the gap without.", "r²SCAN+rVV10 can choose the wrong magnetic order, or give one to a crystal that really has none."], "caution": "The crystal's structure or ground state is in some doubt; see the notes after the results.", "structure": {"cell": {"a": 7.429, "b": 12.929, "c": 9.363, "beta": 104.87}, "sites": [["Cs", "4g", 0, 0.1626, 0], ["Sc", "4h", 0, 0.3326, 0.5], ["Pa", "2c", 0, 0, 0.5], ["Te", "4i", 0.2892, 0, 0.3142], ["Te", "8j", 0.2343, 0.172, 0.6857]], "relaxed_in": "r²SCAN+rVV10", "starting_structure": "a calculated one from the Alexandria database"}, "values": {"sites": {"Cs": {"Vzz_1e21_V_per_m2": -9.58, "asymmetry": 0.11, "isotope": "133Cs", "quadrupole_coupling_size_MHz": 0.795, "highest_NQR_line_MHz": 0.17}, "Sc": {"Vzz_1e21_V_per_m2": -0.3, "asymmetry": 0.06, "Vzz_axis": "along c", "isotope": "45Sc", "quadrupole_coupling_size_MHz": 1.62, "highest_NQR_line_MHz": 0.346}, "Pa": {"Vzz_1e21_V_per_m2": null}, "Te1": {"Vzz_1e21_V_per_m2": -6.2, "asymmetry": 0.61}, "Te2": {"Vzz_1e21_V_per_m2": -6.65, "asymmetry": 0.51}}}, "ground_state": {"method": "r²SCAN+rVV10", "program": "dft", "energy_above_hull_meV_per_atom": 7, "magnetic_order": "ferromagnetic", "kind_of_order_is_decided_in_this_method": false}, "notes_on_the_results": {"notes": ["In 10²¹ V/m², Vzz comes out as +3.02 (asymmetry 0.13) at Pa. That isn't given as a value, since the f shell may be partly filled, and this calculation can't be relied on for which of its orbitals are filled.", "The remaining notes are on the crystal's structure and ground state.", "The ground state's moments on protactinium are the spins alone, without the orbital moments that spin–orbit coupling brings. The real moments on protactinium, and their order, may be quite different, or they may vanish.", "The magnetic order is undecided, since the lowest states are too close to rank with confidence."]}, "run_times": {"this_property": ["r²SCAN+rVV10 single point with electric field gradients (11 atoms, 80 k-points, spin-polarised): 66 s on 16 vCPUs (Intel Xeon)."]}}